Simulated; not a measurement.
{"material": "amorphous SiO₂/largely crystalline HfO₂ with an oxide layer of 75% W and 25% Na", "family": "dipole layers between amorphous silica and largely crystalline hafnia", "design": {"dopant": "W", "codopant": "Na", "share": 25}, "added_cations_1e14_per_cm2": {"Na": 1.81, "W": 5.44}, "method": "Learned potentials made this structure. NEP89 quenched the two films, and PET-MAD relaxed them, and then, with every mass set to 25 u, melted the middle of the stack at 5000 K, held it at 3200 K for 4.5 ps, cooled it to 1400 K in 9 ps and then to 100 K, and relaxed it. r²SCAN at 500 eV (PAW, Γ point, dipole correction) then relaxed it for up to 12 steps, towards 0.12 eV/Å. Atoms tagged 0 stayed where the potentials put them, and those tagged 2 moved as one body. The undoped stacks' and crystalline oxides' values were calculated beforehand in the DFT code, with the same PAW files. A threshold shift is the vacuum step of a blank, which is the same stack with a layer of HfO₂, less this stack's.", "check_against_measurements": "This method missed its check: for six elements, differences between mean shifts were 0.32 V off, where 0.25 was allowed and predicting no change gives 0.44. That supports a large change's direction, and not its size. The other quantities are unchecked. No measured shift was compared for Na. No measured shift was compared for W.", "limits": "There is no silicon channel, gate metal or fixed charge, and the layer was put at the interface by hand. The potentials have no explicit long-range electrostatics. PET-MAD's energies favour large dipoles more than r²SCAN's do, so it probably exaggerates differences between layers. The slab's free faces can set its gap. The melt's height is fixed by an assumed volume for each oxide, which the added thickness mostly repeats.", "note": "This is one small glass. Its step scatters from glass to glass by 0.6 to 1.2 V, depending on the layer, so only the mean of many is a prediction. A state's shares are as the DFT code divides it among the atoms, and another division would give other shares.", "zero_of_the_shifts": "The blank only adds HfO₂ to HfO₂, which should shift nothing, yet its vacuum step lies 0.26 ± 0.05 V from that of the stack with no layer, for an unknown cause. So the zero of these shifts is unsure by about that much, and those from the blank were mostly more negative than the measured ones.", "threshold_shift_of_all_cells_V": {"mean": -0.614, "standard_error": 0.08, "cells": 126, "mean_from_the_stack_with_no_layer": -0.355}, "r2SCAN": {"vacuum_step_hafnia_less_silica_eV": 1.015, "slab_gap_eV": 1.945, "highest_filled_state_shares": {"Si": 0.0, "O": 0.96, "Hf": 0.04, "W": 0.0, "Na": 0.0}, "lowest_empty_state_shares": {"Si": 0.0, "O": 0.38, "Hf": 0.02, "W": 0.59, "Na": 0.0}, "threshold_shift_V": -2.543, "largest_force_left_eV_per_angstrom": 0.079, "dopants": {"Na": {"effective_coordination_number": 3.75, "oxygen_bond_angstrom": 2.34, "share_of_its_oxygens_on_Si": 0.0, "share_of_its_oxygens_on_Hf": 0.57}, "W": {"effective_coordination_number": 4.52, "oxygen_bond_angstrom": 1.835, "share_of_its_oxygens_on_Si": 0.04, "share_of_its_oxygens_on_Hf": 0.68}}, "Si_O_Si_bridges": 47, "oxygens_on_one_Si": 2, "O_O_bonds": 0}, "structure_from_the_learned_potentials": {"cell_angstrom": [10.5, 10.5, 30.0], "elements": "Si O O O O O O O O O Si O Si O O Si Si Si O O O O Si O O O O O Si O O Si O O O Si Si O O O O O O O O Si O Si O O Si Si Si O Si Si Si Si O O Si O O Si O O O Si O O Si O O O Hf Hf Hf O O Hf Hf O O O O Hf O O O Hf O O Hf O O O Hf O O Hf Hf Hf O Hf O O O O Hf O Hf O O O Hf Hf O O O O Hf O Hf O Hf O O O O Hf O O O O O O O Hf O O O O Hf Hf O W O O O O O O O O Na O W O O O O W W W Na O W O O O O", "tags": "101111111000101100001001001001001111110001001000101111111000110011000111211211111111222211121212121221211221222221112122212122121222112111211222111111111111111111111111111", "positions_angstrom": [[6.709, 4.308, 11.62], [1.604, 3.578, 8.53], [8.844, 1.598, 9.693], [0.767, 2.526, 10.737], [7.348, 5.757, 12.001], [8.101, 9.614, 9.644], [7.167, 0.571, 11.583], [5.912, 4.561, 10.199], [5.533, 9.316, 10.397], [5.848, 6.997, 8.893], [1.526, 3.075, 6.997], [8.261, 9.441, 5.265], [8.356, 1.654, 11.255], [1.726, 1.472, 6.931], [9.724, 6.974, 11.79], [0.45, 6.644, 10.796], [8.939, 3.014, 5.912], [4.393, 4.19, 6.939], [9.164, 0.213, 7.389], [5.529, 4.785, 5.88], [3.864, 0.749, 10.566], [5.599, 0.946, 6.094], [9.341, 0.075, 5.771], [1.237, 5.843, 14.763], [7.541, 5.536, 7.45], [2.897, 3.779, 6.333], [4.109, 10.191, 13.064], [0.413, 10.182, 5.509], [8.28, 0.438, 8.709], [1.765, 6.646, 11.745], [4.138, 5.215, 8.171], [7.196, 8.347, 5.898], [0.26, 5.145, 10.18], [7.465, 8.336, 11.805], [0.632, 10.395, 10.083], [0.592, 1.016, 11.268], [1.391, 9.156, 9.34], [5.781, 3.877, 12.872], [1.435, 9.415, 7.749], [3.192, 10.084, 5.861], [8.231, 4.339, 5.208], [9.665, 1.096, 12.07], [5.116, 2.912, 7.634], [6.744, 0.899, 8.424], [8.287, 6.752, 9.715], [7.1, 5.345, 5.89], [7.702, 2.66, 6.935], [7.386, 6.855, 8.394], [2.919, 8.98, 9.859], [7.171, 6.848, 5.21], [1.266, 3.871, 10.045], [5.002, 5.729, 9.457], [3.399, 0.846, 12.131], [7.847, 3.159, 11.515], [4.229, 9.921, 9.678], [8.185, 6.96, 11.323], [7.033, 9.603, 10.879], [1.708, 10.411, 6.493], [7.702, 8.119, 7.427], [9.097, 1.572, 5.12], [4.256, 3.646, 13.36], [8.796, 5.529, 14.426], [4.488, 10.1, 8.09], [6.295, 1.896, 7.232], [0.616, 7.765, 9.642], [1.797, 0.636, 12.271], [5.653, 8.899, 5.915], [4.717, 10.113, 6.481], [10.487, 3.394, 6.422], [2.639, 4.306, 10.771], [3.017, 5.669, 11.543], [4.131, 6.391, 10.648], [4.744, 6.009, 24.88], [9.619, 6.035, 19.79], [1.82, 0.724, 20.437], [6.183, 9.512, 23.353], [6.04, 8.759, 17.222], [3.698, 1.158, 20.36], [1.828, 1.67, 18.418], [9.092, 1.451, 21.186], [8.501, 6.851, 18.312], [4.884, 4.684, 19.2], [7.752, 0.38, 20.225], [7.362, 5.137, 18.567], [2.303, 6.011, 24.829], [0.933, 2.511, 23.348], [9.995, 9.511, 24.88], [5.068, 0.762, 23.062], [9.814, 8.471, 18.972], [6.766, 4.15, 20.262], [10.392, 3.573, 18.561], [10.317, 7.761, 23.065], [3.212, 5.556, 15.259], [5.07, 7.76, 23.066], [0.953, 5.993, 21.316], [10.319, 4.262, 23.064], [8.655, 10.075, 18.631], [2.303, 2.512, 24.821], [3.195, 7.701, 14.41], [8.849, 4.26, 24.457], [6.186, 2.511, 23.358], [0.099, 4.356, 20.459], [9.995, 6.01, 24.88], [5.61, 7.624, 20.405], [1.081, 9.45, 21.171], [5.069, 4.26, 23.066], [2.344, 0.759, 22.866], [0.735, 0.108, 16.875], [0.934, 6.012, 23.354], [2.303, 9.515, 24.826], [3.597, 4.259, 24.454], [7.554, 2.514, 24.836], [7.597, 4.256, 22.873], [3.369, 5.427, 17.277], [5.609, 0.802, 20.289], [5.655, 5.518, 17.307], [7.596, 0.766, 22.873], [8.723, 3.323, 20.62], [7.596, 7.761, 22.872], [4.744, 9.51, 24.877], [3.597, 0.759, 24.451], [5.672, 8.907, 15.077], [6.183, 6.01, 23.356], [3.872, 1.478, 17.002], [3.598, 7.759, 24.455], [7.553, 9.514, 24.826], [5.648, 9.459, 21.174], [2.347, 4.262, 22.867], [7.2, 8.266, 19.175], [8.848, 7.76, 24.456], [9.997, 2.51, 24.877], [10.317, 0.76, 23.062], [0.475, 2.737, 16.029], [5.789, 3.576, 16.638], [4.744, 2.508, 24.88], [6.176, 2.49, 21.284], [2.476, 9.767, 18.806], [0.654, 7.652, 20.241], [7.554, 6.012, 24.828], [3.753, 3.663, 14.87], [0.676, 2.375, 21.219], [2.346, 7.76, 22.871], [0.934, 9.511, 23.352], [8.849, 0.76, 24.456], [3.558, 5.143, 12.978], [5.664, 1.875, 17.196], [3.795, 6.618, 20.645], [7.033, 6.936, 16.799], [2.575, 10.433, 15.227], [7.947, 9.342, 16.943], [1.908, 6.978, 18.879], [6.544, 1.061, 15.959], [4.985, 7.284, 18.434], [3.918, 9.269, 16.726], [6.89, 6.873, 14.364], [6.425, 5.958, 21.145], [3.919, 9.262, 14.714], [9.876, 6.453, 16.901], [8.974, 1.304, 17.433], [2.133, 4.369, 19.739], [3.753, 2.329, 12.615], [2.511, 0.134, 17.249], [10.069, 6.494, 15.107], [0.117, 2.089, 17.569], [9.209, 10.256, 15.278], [6.361, 2.366, 18.863], [3.214, 5.658, 19.221], [10.193, 0.688, 19.664], [5.079, 6.06, 15.429], [9.792, 8.142, 14.59], [5.736, 0.015, 18.337]]}, "structure_after_r2SCAN": {"cell_angstrom": [10.5, 10.5, 30.0], "elements": "Si O O O O O O O O O Si O Si O O Si Si Si O O O O Si O O O O O Si O O Si O O O Si Si O O O O O O O O Si O Si O O Si Si Si O Si Si Si Si O O Si O O Si O O O Si O O Si O O O Hf Hf Hf O O Hf Hf O O O O Hf O O O Hf O O Hf O O O Hf O O Hf Hf Hf O Hf O O O O Hf O Hf O O O Hf Hf O O O O Hf O Hf O Hf O O O O Hf O O O O O O O Hf O O O O Hf Hf O W O O O O O O O O Na O W O O O O W W W Na O W O O O O", "tags": "101111111000101100001001001001001111110001001000101111111000110011000111211211111111222211121212121221211221222221112122212122121222112111211222111111111111111111111111111", "positions_angstrom": [[6.767, 4.312, 11.599], [1.604, 3.578, 8.53], [8.868, 1.59, 9.676], [0.802, 2.538, 10.726], [7.453, 5.731, 11.987], [8.113, 9.61, 9.633], [7.224, 0.57, 11.581], [5.936, 4.587, 10.194], [5.559, 9.347, 10.397], [5.848, 6.997, 8.893], [1.526, 3.075, 6.997], [8.261, 9.441, 5.265], [8.406, 1.655, 11.249], [1.726, 1.472, 6.931], [9.769, 7.066, 11.731], [0.504, 6.668, 10.789], [8.939, 3.014, 5.912], [4.393, 4.19, 6.939], [9.164, 0.213, 7.389], [5.529, 4.785, 5.88], [3.951, 0.842, 10.598], [5.599, 0.946, 6.094], [9.341, 0.075, 5.771], [1.659, 6.132, 14.786], [7.541, 5.536, 7.45], [2.897, 3.779, 6.333], [4.256, 10.378, 13.108], [0.413, 10.182, 5.509], [8.28, 0.438, 8.709], [1.793, 6.654, 11.766], [4.138, 5.215, 8.171], [7.196, 8.347, 5.898], [0.293, 5.166, 10.181], [7.477, 8.325, 11.798], [0.651, 10.411, 10.09], [0.653, 1.033, 11.277], [1.426, 9.183, 9.35], [5.855, 3.849, 12.831], [1.435, 9.415, 7.749], [3.192, 10.084, 5.861], [8.231, 4.339, 5.208], [9.72, 1.119, 12.065], [5.116, 2.912, 7.634], [6.744, 0.899, 8.424], [8.301, 6.758, 9.697], [7.1, 5.345, 5.89], [7.702, 2.66, 6.935], [7.386, 6.855, 8.394], [2.947, 9.07, 9.888], [7.171, 6.848, 5.21], [1.298, 3.892, 10.055], [5.004, 5.734, 9.458], [3.476, 0.969, 12.175], [7.905, 3.165, 11.466], [4.262, 9.996, 9.704], [8.229, 6.963, 11.31], [7.061, 9.606, 10.885], [1.708, 10.411, 6.493], [7.702, 8.119, 7.427], [9.097, 1.572, 5.12], [4.348, 3.76, 13.414], [9.229, 6.295, 14.348], [4.488, 10.1, 8.09], [6.295, 1.896, 7.232], [0.701, 7.766, 9.62], [1.878, 0.677, 12.257], [5.653, 8.899, 5.915], [4.717, 10.113, 6.481], [10.487, 3.394, 6.422], [2.667, 4.329, 10.784], [3.056, 5.694, 11.557], [4.114, 6.43, 10.601], [5.266, 6.643, 24.887], [10.146, 6.632, 19.708], [2.291, 1.336, 20.447], [6.704, 10.146, 23.361], [6.538, 9.324, 17.232], [4.187, 1.651, 20.247], [2.288, 2.292, 18.367], [9.605, 2.06, 21.202], [8.991, 7.457, 18.272], [5.391, 5.274, 19.231], [8.261, 0.972, 20.281], [7.863, 5.72, 18.545], [2.824, 6.645, 24.836], [1.454, 3.146, 23.355], [10.516, 10.145, 24.887], [5.59, 1.396, 23.069], [10.284, 9.084, 18.983], [7.268, 4.754, 20.264], [10.891, 4.163, 18.596], [10.838, 8.396, 23.073], [3.635, 5.854, 15.36], [5.591, 8.394, 23.074], [1.412, 6.642, 21.314], [10.84, 4.896, 23.071], [9.105, 10.678, 18.649], [2.824, 3.146, 24.829], [3.505, 8.053, 14.732], [9.37, 4.894, 24.464], [6.707, 3.145, 23.366], [0.595, 4.976, 20.482], [10.516, 6.645, 24.887], [6.113, 8.223, 20.425], [1.565, 10.073, 21.172], [5.59, 4.894, 23.073], [2.866, 1.393, 22.874], [1.097, 0.757, 16.922], [1.455, 6.646, 23.361], [2.824, 10.149, 24.834], [4.118, 4.893, 24.462], [8.075, 3.148, 24.843], [8.118, 4.891, 22.88], [3.854, 5.902, 17.324], [6.121, 1.416, 20.319], [6.139, 6.035, 17.315], [8.118, 1.4, 22.88], [9.221, 3.923, 20.638], [8.117, 8.395, 22.879], [5.265, 10.144, 24.885], [4.118, 1.393, 24.459], [6.026, 9.319, 15.075], [6.704, 6.644, 23.363], [4.365, 2.004, 17.093], [4.119, 8.394, 24.463], [8.074, 10.148, 24.834], [6.174, 10.065, 21.178], [2.868, 4.897, 22.875], [7.678, 8.833, 19.158], [9.369, 8.394, 24.463], [10.518, 3.144, 24.884], [10.838, 1.394, 23.069], [0.777, 3.347, 16.023], [6.329, 4.08, 16.64], [5.265, 3.142, 24.888], [6.642, 3.122, 21.291], [2.781, 10.302, 18.784], [1.158, 8.278, 20.204], [8.075, 6.646, 24.836], [4.048, 3.907, 14.96], [1.174, 2.984, 21.218], [2.867, 8.395, 22.879], [1.455, 10.145, 23.359], [9.37, 1.395, 24.464], [3.703, 5.247, 12.958], [6.167, 2.385, 17.208], [4.304, 7.205, 20.691], [7.453, 7.487, 16.766], [2.937, 10.903, 15.326], [8.485, 9.836, 16.946], [2.43, 7.548, 18.87], [6.957, 1.506, 15.944], [5.463, 7.848, 18.438], [4.397, 9.872, 16.808], [7.219, 7.346, 14.4], [6.942, 6.572, 21.143], [4.252, 9.63, 14.872], [10.363, 7.167, 16.822], [9.328, 1.952, 17.508], [2.643, 4.958, 19.809], [3.711, 2.463, 12.711], [2.908, 0.743, 17.29], [10.623, 7.074, 15.043], [0.5, 2.684, 17.577], [9.88, 10.693, 15.322], [6.834, 2.942, 18.888], [3.718, 6.248, 19.278], [10.678, 1.307, 19.63], [5.504, 6.345, 15.372], [10.682, 8.712, 14.436], [6.366, 0.588, 18.36]]}, "run_times": ["melt and quench of 2 cells with the learned potential PET-MAD, 64 runs (171 atoms): 2,325 to 6,696 s each on 4 vCPUs (AMD EPYC, Intel Xeon).", "r²SCAN relaxation, 127 runs (171 atoms): 141 to 1,203 s each on 16 vCPUs (AMD EPYC, Intel Xeon).", "HSE06 single point, 4 runs (171 atoms): 728 to 1,085 s each on 16 vCPUs (AMD EPYC, Intel Xeon)."]}